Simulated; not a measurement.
{"material": "amorphous Co₆₇B₁₂Fe₁₁Y₁₀", "nominal_atomic_percent": {"B": 12.0, "Co": 67.0, "Fe": 11.0, "Y": 10.0}, "how_its_cells_were_made": "The learned potential PET-OMat-S 1.0 cooled 4 melts of about 100 atoms (starting temperature 3100 to 3900 K) at 84 to 110 K/ps, with its pressure corrected to DFT's, to 45% of their starting temperature, and then to 300 K in a few ps. VASP, in r²SCAN at one k-point, with collinear spin from a ferromagnetic start, then relaxed each glass's atoms and volume at 0 K. So fast a quench leaves more disorder than a real glass has, and the composition may really crystallise or unmix.", "cell": "Number 4 of 4. One cell's values scatter about the glass's.", "atoms_in_the_cell": {"B": 12, "Co": 68, "Fe": 11, "Y": 10}, "structure": {"method": "A learned potential's quench, relaxed in r²SCAN by VASP.", "cubic_cell_side_angstrom": 10.729, "positions_angstrom": {"B": [[4.18, 9.47, 8.69], [3.46, 3.14, 9.78], [2.15, 3.83, 8.74], [0.82, 1.64, 0.22], [2.48, 6.35, 0.58], [6.63, 2.4, 0.55], [10.39, 2.79, 0.86], [9.78, 8.11, 1.91], [6.48, 9.62, 6.0], [2.62, 0.89, 2.61], [2.96, 0.45, 4.26], [5.21, 1.92, 1.37]], "Co": [[1.32, 3.58, 10.61], [0.59, 0.18, 9.5], [2.62, 9.68, 5.61], [7.8, 7.35, 8.8], [5.91, 8.7, 8.13], [6.86, 4.8, 1.18], [6.55, 6.67, 2.68], [9.79, 2.07, 9.88], [9.5, 8.52, 7.11], [0.84, 2.22, 8.3], [2.09, 7.61, 4.78], [4.92, 9.99, 4.51], [6.01, 4.39, 6.14], [8.45, 4.61, 5.63], [7.17, 10.65, 3.44], [7.08, 3.43, 9.64], [2.41, 2.57, 3.98], [1.88, 7.28, 9.53], [1.65, 10.66, 1.11], [3.2, 8.1, 7.45], [3.06, 5.61, 7.79], [6.79, 8.49, 4.25], [5.36, 6.39, 7.47], [3.09, 9.49, 3.01], [6.91, 2.08, 2.65], [0.53, 8.87, 10.69], [3.19, 2.49, 7.74], [4.61, 1.12, 3.12], [3.86, 3.7, 5.91], [4.98, 4.01, 8.31], [7.35, 5.17, 7.82], [7.81, 1.11, 9.94], [8.68, 6.31, 1.72], [9.41, 9.72, 9.12], [2.94, 8.33, 0.97], [4.56, 6.35, 1.11], [2.43, 4.95, 4.01], [0.44, 6.78, 0.95], [2.62, 4.58, 1.61], [3.98, 0.06, 1.01], [8.47, 3.05, 1.26], [7.31, 9.52, 10.1], [4.94, 3.72, 0.3], [9.01, 7.96, 0.04], [9.48, 5.98, 7.24], [3.63, 6.06, 5.66], [4.92, 8.08, 5.81], [2.66, 9.65, 9.83], [0.99, 9.12, 7.97], [10.34, 7.36, 8.98], [0.8, 8.68, 2.64], [9.43, 9.54, 3.52], [5.11, 9.16, 10.57], [7.62, 10.3, 7.7], [3.72, 1.37, 5.75], [10.28, 0.32, 7.26], [1.29, 1.15, 5.94], [2.23, 6.78, 2.6], [6.69, 7.33, 0.37], [3.26, 5.12, 10.02], [2.61, 0.13, 7.78], [7.79, 8.7, 2.0], [0.89, 5.34, 8.81], [1.06, 0.07, 3.65], [8.45, 9.99, 5.55], [2.52, 1.37, 9.88], [6.34, 6.19, 4.93], [1.0, 2.14, 2.18]], "Fe": [[1.04, 7.04, 6.89], [5.99, 5.58, 9.76], [7.4, 7.65, 6.5], [4.22, 7.32, 9.52], [4.71, 10.29, 6.87], [6.46, 0.19, 1.14], [4.36, 7.3, 3.6], [0.24, 9.5, 5.47], [7.76, 4.46, 3.43], [3.21, 2.31, 1.18], [5.38, 8.97, 2.21]], "Y": [[6.33, 1.68, 5.48], [9.53, 0.13, 1.21], [8.73, 2.62, 7.5], [5.23, 1.16, 9.25], [4.89, 4.13, 3.22], [10.67, 4.58, 2.69], [9.26, 4.98, 10.11], [9.45, 7.05, 4.46], [9.63, 1.66, 4.28], [0.93, 4.14, 6.21]]}}, "density": {"method": "The volume that VASP's r²SCAN gave after the learned potential's quench.", "known_error": "Against 31 measured amorphous metals it was 3% high on average, and its root-mean-square error in a change was 9%.", "g_per_cm3": 7.58}}